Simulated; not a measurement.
{"formula": "Fe2(SO4)3", "space_group": "R-3", "property": "phonon spectrum", "method": {"name": "harmonic phonons by finite displacements in r²SCAN+U", "program": "The DFT code for the forces and phonopy 4.13 for the interpolation, with our own scripts for the force constants and sums", "known_error": "In our tests of r²SCAN on magnetic insulators, mostly with a U, the highest optical frequency at Γ, without any longitudinal shift, was typically 1% from the measured one and at worst 35% (17 crystals), and the entropy, which lacks the spins' part, up to 22% too low (4)."}, "notes": ["The force constants are from frozen waves at 4 distinct wavevectors, on a superlattice that is at least 16 Å across.", "The LO–TO splitting is from Born charges and ε∞ found by perturbation theory with PBEsol+U, on the crystal as relaxed in PBEsol+U, with a U of 3.5 eV on Fe, so the longitudinal modes and the highest frequency are less sure than the rest.", "The optical frequencies at Γ are without the shift of the longitudinal modes.", "The sums over the modes are given whether or not the crystal survives to each temperature, and leave out anharmonicity, thermal expansion and the spins' part.", "The forces are those of its calculated ferrimagnetic order at 0 K.", "An instability between the calculated wavevectors could be missed, as could a weak one to a uniform strain.", "The Debye temperature is that of a Debye spectrum with the same mean frequency, and can lie far from the usual one, which rests on the sound waves.", "The dispersion's lines are in the reciprocal axes of the conventional cell, and run from Γ up to the wave that doubles the primitive cell. A point with * is interpolated, which is least sure for the lowest branches, and can make a real mode imaginary. At ζ = 0 the longitudinal modes have their shift for that direction. Only the lowest and the highest modes are listed, and … stands for the rest.", "Wavevectors q are in the reciprocal axes of the conventional cell.", "The remaining notes are on the crystal's structure and ground state.", "In our tests on oxides, the gap in r²SCAN with a U missed measured ones by 0.5 eV on average, and was about as often too wide as too narrow.", "r²SCAN+U can choose the wrong magnetic order, or give one to a crystal that really has none."], "structure": {"cell": {"a": 8.248, "c": 22.404}, "sites": [["Fe", "6c", 0, 0, 0.1443], ["Fe", "6c", 0, 0, 0.3498], ["S", "18f", 0.0027, 0.2904, 0.7493], ["O", "18f", 0.0113, 0.8051, 0.1939], ["O", "18f", 0.0335, 0.2069, 0.0899], ["O", "18f", 0.083, 0.2258, 0.7023], ["O", "18f", 0.0829, 0.2294, 0.3995]], "relaxed_in": "r²SCAN+U (U = 2.5 eV on Fe)", "starting_structure": "a measured one from the Crystallography Open Database"}, "values": {"has_imaginary_modes": false, "highest_frequency_cm-1": 1269, "optical_frequencies_at_gamma_cm-1": [76, 76, 96, 96, 113, 114, 114, 116, 139, 139, 143, 145, 150, 150, 155, 160, 160, 175, 175, 178, 178, 186, 194, 199, 199, 206, 212, 228, 232, 232, 234, 234, 255, 255, 273, 286, 293, 293, 293, 296, 296, 308, 308, 308, 312, 424, 424, 437, 437, 443, 443, 451, 451, 459, 459, 459, 464, 581, 581, 585, 585, 595, 598, 607, 607, 610, 611, 611, 614, 640, 640, 642, 652, 652, 659, 1047, 1047, 1051, 1051, 1053, 1066, 1070, 1070, 1072, 1072, 1090, 1090, 1090, 1090, 1091, 1093, 1109, 1109, 1115, 1115, 1118, 1224, 1252, 1254], "highest_longitudinal_frequency_at_gamma_cm-1": 1263, "frequencies_at_zone_boundary_cm-1": {"q = (1/2, 0, 1/2)": [51, 66, 67, 84, 84, 88, 97, 99, 107, 112, 120, 124, 129, 135, 144, 153, 157, 161, 166, 173, 175, 178, 182, 183, 190, 191, 196, 200, 206, 206, 218, 219, 232, 233, 239, 247, 267, 272, 274, 284, 291, 292, 303, 304, 306, 316, 343, 354, 427, 427, 436, 437, 442, 446, 447, 451, 458, 458, 460, 462, 584, 585, 590, 590, 595, 595, 604, 608, 609, 609, 611, 614, 646, 647, 648, 648, 651, 655, 1047, 1048, 1051, 1052, 1057, 1060, 1073, 1075, 1079, 1082, 1082, 1084, 1087, 1090, 1096, 1101, 1105, 1110, 1115, 1118, 1232, 1240, 1250, 1255], "q = (0, 0, 3/2)": [57, 63, 63, 83, 83, 96, 96, 102, 102, 106, 126, 126, 127, 148, 150, 152, 152, 164, 164, 166, 173, 173, 180, 185, 191, 191, 194, 194, 206, 216, 225, 225, 228, 228, 238, 260, 276, 276, 278, 281, 281, 291, 298, 298, 299, 299, 352, 375, 428, 428, 434, 434, 446, 448, 448, 454, 454, 454, 463, 468, 585, 585, 586, 586, 596, 599, 605, 605, 609, 609, 611, 614, 645, 645, 649, 649, 654, 654, 1048, 1048, 1051, 1051, 1059, 1061, 1074, 1074, 1080, 1080, 1081, 1081, 1088, 1088, 1089, 1110, 1110, 1114, 1114, 1114, 1230, 1235, 1245, 1269], "q = (0, 1/2, 1)": [60, 67, 71, 82, 86, 92, 98, 99, 104, 111, 113, 115, 118, 128, 132, 133, 156, 158, 164, 169, 172, 183, 184, 185, 188, 195, 201, 203, 203, 208, 222, 230, 236, 250, 254, 261, 275, 275, 286, 287, 288, 289, 300, 301, 306, 310, 319, 327, 429, 430, 430, 437, 443, 446, 449, 451, 454, 459, 461, 463, 581, 583, 591, 591, 596, 596, 605, 606, 607, 612, 613, 615, 639, 645, 649, 650, 654, 657, 1046, 1050, 1052, 1056, 1057, 1057, 1071, 1075, 1077, 1079, 1085, 1085, 1093, 1093, 1097, 1099, 1101, 1109, 1116, 1117, 1228, 1238, 1250, 1258]}, "dispersion_cm-1": {"(ζ, 0, 0)": {"ζ = 0": [0, 0, 0, 76, 76, 96, 97, 113, 114, 114, 116, 139, 139, 143, 145, 150, 151, 155, 160, 160, 175, 175, "…", 1118, 1224, 1235, 1252, 1254], "ζ = 3/4*": [54, 60, 64, 74, 87, 93, 95, 102, 108, 116, 123, 126, 129, 133, 141, "…", 1118, 1226, 1238, 1247, 1263], "ζ = 3/2": [60, 67, 71, 82, 86, 92, 98, 99, 104, 111, 113, 115, 118, 128, 132, "…", 1117, 1228, 1238, 1250, 1258]}, "(ζ, ζ, 0)": {"ζ = 0": [0, 0, 0, 76, 76, 96, 97, 113, 114, 114, 116, 139, 139, 143, 145, 150, 151, 155, 160, 160, 175, 175, "…", 1118, 1224, 1235, 1252, 1254], "ζ = 1/3*": [56, 65, 73, 77, 82, 91, 93, 98, 108, 112, 115, 121, 124, 129, 140, "…", 1117, 1231, 1238, 1248, 1258], "ζ = 1/2": [60, 67, 71, 82, 86, 92, 98, 99, 104, 111, 113, 115, 118, 128, 132, "…", 1117, 1228, 1238, 1250, 1258]}, "(0, 0, ζ)": {"ζ = 0": [0, 0, 0, 76, 76, 96, 96, 113, 114, 114, 116, 139, 139, 145, 146, 150, 150, 155, 160, 160, 175, 175, 178, 178, 186, "…", 1118, 1212, 1234, 1254, 1263], "ζ = 3/4*": [40, 40, 47, 77, 77, 93, 93, 95, 118, 118, 128, 130, 130, 144, 148, 148, 152, 161, 161, 161, 175, 175, 178, "…", 1116, 1218, 1236, 1251, 1266], "ζ = 3/2": [57, 63, 63, 83, 83, 96, 96, 102, 102, 106, 126, 126, 127, 148, 150, 152, 152, 164, 164, 166, 173, 173, 180, "…", 1114, 1230, 1235, 1245, 1269]}}, "density_of_states": {"bin_width_cm-1": 100, "percent_of_modes": [7, 20, 15, 5, 12, 6, 12, 0, 0, 0, 15, 5, 4]}, "mean_frequency_cm-1": 512, "mean_frequency_by_element_cm-1": {"Fe": 242, "S": 689, "O": 513}, "debye_temperature_of_the_mean_frequency_K": 982, "widest_gap_cm-1": 387, "branch_groups": [{"branches": 48, "range_cm-1": [0, 381], "kinetic_energy_percent": {"O": 65, "Fe": 23, "S": 11}}, {"branches": 12, "range_cm-1": [424, 471], "kinetic_energy_percent": {"O": 97}}, {"branches": 12, "range_cm-1": [580, 615], "kinetic_energy_percent": {"O": 70, "S": 28}}, {"branches": 6, "range_cm-1": [639, 659], "kinetic_energy_percent": {"O": 71, "S": 26}}, {"branches": 20, "range_cm-1": [1046, 1120], "kinetic_energy_percent": {"O": 70, "S": 29}}, {"branches": 4, "range_cm-1": [1212, 1269], "kinetic_energy_percent": {"O": 60, "S": 40}}], "zero_point_energy_meV_per_atom": 95.2, "vibrational_free_energy_meV_per_atom": {"50 K": 95, "100 K": 94, "200 K": 86, "298 K": 71, "600 K": -3, "1000 K": -151}, "vibrational_entropy_J_per_K_mol_atoms": {"50 K": 1.2, "100 K": 4.4, "200 K": 11.0, "298 K": 16.7, "600 K": 29.8, "1000 K": 41.2}, "isochoric_heat_capacity_J_per_K_mol_atoms": {"50 K": 2.7, "100 K": 6.9, "200 K": 12.4, "298 K": 15.9, "600 K": 21.2, "1000 K": 23.4}, "isochoric_specific_heat_at_298_K_J_per_g_K": 0.675, "mean_on_site_force_constant_N_per_m": {"Fe": 247, "S": 1209, "O": 372}, "rms_displacement_along_one_axis_at_298_K_Å": {"Fe": 0.078, "S": 0.077, "O": 0.114}, "rms_displacement_along_one_axis_at_0_K_Å": {"Fe": 0.041, "S": 0.041, "O": 0.063}, "rms_displacement_by_axis_at_298_K_Å": {"Fe": {"c": 0.079, "perpendicular to c": 0.078}, "S": {"c": 0.081, "perpendicular to c": 0.076}, "O": {"c": 0.12, "perpendicular to c": 0.111}}}, "measured": ["Measured: heat capacity 265 J/(mol K) (298.15 K).", "Measured: heat capacity 15.59 J/(K·mol of atoms) (298.15 K).", "Measured: standard entropy 307.5 J/(mol K) (298.15 K)."], "ground_state": {"method": "r²SCAN+U", "program": "dft", "energy_above_hull_meV_per_atom": 0, "magnetic_order": "ferrimagnetic"}, "notes_on_the_results": {"notes": ["The zone's boundary is listed only where a wave doubles the cell. The softest mode there has 70% of its kinetic energy on O, 16% on Fe and 14% on S. O moves furthest.", "The remaining notes are on the crystal's structure and ground state.", "Its opposed Fe moments are equal, as in an antiferromagnet, and it counts as ferrimagnetic only because no symmetry relates their sites."]}, "run_times": {"this_property": ["r²SCAN+U single point, 154 runs (spin-polarised): from 20 s (34 atoms, 4×4×4 k-mesh) to 3.1 min (68 atoms, 32 k-points) on 16 vCPUs, summing to 3.9 h.", "PBEsol+U single point, 2 runs (34 atoms, spin-polarised): 13 s (25 k-points) and 38 s (98 k-points) on 4 vCPUs.", "PBEsol+U relaxation (34 atoms, 25 k-points, spin-polarised, 6 steps): 19 s on 4 vCPUs (Intel Xeon 6975P-C).", "PBEsol+U single point with band energies, 2 runs (34 atoms, 98 k-points, spin-polarised): 95 s (bands at 47 k-points) and 3.3 min (bands at 15 k-points) on 4 vCPUs.", "PBEsol+U single point with band energies (34 atoms, 98 k-points, bands at 48 k-points, spin-polarised): 25 s on 16 vCPUs (AMD EPYC).", "PBEsol+U DFPT permittivity and Born charges with their ground state (34 atoms, 50 k-points, 72-point k-mesh for the field's response in a reduced basis, spin-polarised): 5.6 min on 16 vCPUs (AMD EPYC).", "phonopy, phonon spectrum and thermal properties from given force constants (34 atoms): 22 s on 4 vCPUs (AMD EPYC).", "phonopy, phonon density of states from given force constants (34 atoms): 11 s on 4 vCPUs (AMD EPYC).", "phonopy, phonon dispersion from given force constants (34 atoms): 3 s on 4 vCPUs (AMD EPYC).", "Together these used 64 vCPU-hours."]}}